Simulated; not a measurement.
{"formula": "NbVGaC", "space_group": "P-6m2", "property": "magnetic ground state among collinear orders", "method": {"name": "r²SCAN", "program": "dft", "known_error": "On metals of V to Ni other than oxides and halides in our tests, it told rightly whether a magnet has a net moment or is an antiferromagnet in 82 of 96, made strong magnets' net moments 14% too large on average, and gave moments to 13 of 22 that have no magnetic order. Its competing phases and elements may have used any of our builds. Put on one zero, their energies agreed within 0.13 meV per atom in nine of ten, but about one magnetic run in fifty ended in another state."}, "notes": ["The moments are spins alone, and a site's is that within a sphere whose radius is about 0.4 of its atom's shortest bond.", "Plain r²SCAN's moments in the antiferromagnetic metals that we tested were about right where the measured ones are large, but 1 to 2 μB too high where those are about 2 μB or less. Plain r²SCAN also gives moments, small or large, to many metals that have no magnetic order."], "caution": "Some of these results are doubtful; see the notes after them.", "values": {"magnetic_order": "antiferromagnetic", "kind_of_order_is_decided_in_this_method": false, "net_moment_μB_per_formula_unit": 0.0, "site_moments_μB": {"V": [0.27, -0.27]}, "list_of_orders": [{"order": "parallel spins", "energy_meV_per_magnetic_atom": -1.4}, {"order": "the ground state's order (spins opposed in 2/3 of the V–V pairs at 3.04 Å)", "energy_meV_per_magnetic_atom": -1.2}, {"order": "no moments", "energy_meV_per_magnetic_atom": 0}]}, "structure": {"cell": {"a": 3.039, "c": 13.177}, "sites": [["Nb", "2g", 0, 0, 0.3317], ["V", "2h", "1/3", "2/3", 0.1561], ["Ga", "1a", 0, 0, 0], ["Ga", "1d", "1/3", "2/3", 0.5], ["C", "2i", "2/3", "1/3", 0.2335]], "relaxed_in": "r²SCAN", "starting_structure": "a calculated one from the Open Quantum Materials Database"}, "ground_state": {"method": "r²SCAN", "program": "dft", "energy_above_hull_meV_per_atom": 31}, "notes_on_the_results": {"notes": ["By their coarse meshes of k-points, the list's energies can be several meV off.", "The magnetic order is undecided, since the lowest states are too close to rank with confidence. The values are for one of them. Spins are opposed in 2/3 of the V–V pairs at 3.04 Å and in all at 4.11 Å. Only some starts reach its moments, and DFT often gives such a metal moments that the real one lacks, so this one's may not be real.", "This is the lowest state found from 11 collinear starts. The list's distances and energies, per V, are from rougher runs with fewer k-points, on the structure relaxed from parallel spins. With the full k-points, and relaxed only where that promised a gain, this state lies 1.4 meV per V below parallel spins."]}}